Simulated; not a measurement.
{"formula": "Rb2AuCl", "space_group": "Cmcm", "property": "band gap", "method": {"name": "HSE06, without phonons or spin–orbit coupling, but for the values that name the coupling", "program": "dft", "known_error": "In our tests on 27 semiconductors to which it gave under 1 eV, HSE06 missed the measured gap by 0.2 eV on average."}, "notes": ["The change that spin–orbit coupling makes to the gap is from HSE06 made self-consistent with it.", "Coordinates of k are in the reciprocal axes of the conventional cell."], "values": {"band_gap_eV": 0.66, "gap_type": "direct", "valence_top_at": "zone-boundary point k = (0.5, 0.5, 0)", "conduction_bottom_at": "zone-boundary point k = (0.5, 0.5, 0)", "least_direct_gap_eV": 0.66, "band_gap_with_spin_orbit_eV": 0.69, "least_direct_gap_with_spin_orbit_eV": 0.69}, "structure": {"cell": {"a": 4.68, "b": 25.673, "c": 4.7}, "sites": [["Rb", "4c", 0, 0.0663, 0.25], ["Rb", "4c", 0, 0.3168, 0.25], ["Au", "4c", 0, 0.4661, 0.25], ["Cl", "4c", 0, 0.1903, 0.25]], "relaxed_in": "r²SCAN+rVV10", "starting_structure": "a calculated one from the Alexandria database"}, "ground_state": {"method": "r²SCAN+rVV10", "program": "dft", "energy_above_hull_meV_per_atom": 17, "band_gap_eV": 0.62, "band_gap_with_spin_orbit_eV": 0.64, "magnetic_order": "none"}, "run_times": {"this_property": ["HSE06 single point with band energies, 2 runs (8 atoms): 7 s (20 k-points, bands at 2 k-points) and 14 s (72 k-points, bands at 1 k-point) on 16 vCPUs (AMD EPYC).", "HSE06+SOC single point with band energies (8 atoms, 20 k-points, bands at 2 k-points): 71 s on 16 vCPUs (Intel Xeon).", "Together these used 25 vCPU-minutes."]}}